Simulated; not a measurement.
{"material": "BiOI on HfNCl", "family": "stacked monolayers of unlike semiconductors", "design": {"first": "HfNCl", "second": "BiOI"}, "what": "The band offsets of one monolayer on another. The barrier for an electron is the second sheet's conduction edge less the first's, and for a hole the first's valence edge less the second's. Where a sheet's two faces are of different elements, the one named last faces the other sheet. A polar sheet's free structure may be given either way up. No sheet's stability was tested. Structures are Cartesian, in Å.", "method": "Each free sheet is relaxed in r²SCAN+rVV10 within its structure type, after a rough relaxation in PBEsol. Its band edges against the vacuum are HSE06's, with r²SCAN's shift by spin–orbit coupling. A slightly strained common cell, relaxed in r²SCAN+rVV10, adds the dipole that joining makes. It stands for a twisted or incommensurate stack, on which the spacing and binding depend. The sheets' mixing of states and screening of each other are left out, as are excitons, and an alloy is one ordered cell. All is in VASP, without spin polarisation.", "check_against_measurements": {"summary": "No barrier for electrons was scored against a measurement in this family. Five between dichalcogenides of Mo, W or Pt were missed by 0.07 eV on average (Baranowski 2017, Li 2021, Catanzaro 2023, Zhao 2024, Zhang 2025). The one that was found for another sheet, from MoS₂ into BN, is converted from two measurements for holes that disagree (Xing 2020, Huberich 2026), and the calculation is 1.3 eV under their mean. The barrier for holes failed its check, mostly through doubtful measurements that it missed by up to 2.8 eV, as from WSe₂ into SnS₂ (Zribi 2019). It was 0.4 to 0.5 eV too small into BN from three dichalcogenides (Ulstrup 2019, Sushko 2020, Magorrian 2022), and 0.4 too large from MoSe₂ into PbI₂ (Xiao 2020). From WS₂ into GaS it is 0.97 eV, against 0.58 for stoichiometric GaS and 0.92 for a sulphur-poor film (Lu 2021). The least change below is a guess from those misses. No binding energy was checked.", "properties": {"barrier for electrons": {"bar": "unchecked", "least_change_taken_as_resolved": "0.6 eV"}}, "failed": {"barrier for holes": "an error in a change of 1.12 eV, against a bar of 0.35 and 1.07 for predicting no change, mostly through three doubtful measurements among nine"}}, "first": {"name": "HfNCl", "formula": "HfNCl", "structure_type": "like β-ZrNCl", "edges_against_the_facing_vacuum_eV": {"r2SCAN": {"valence": -6.909, "conduction": -4.247}, "HSE06": {"valence": -7.413, "conduction": -4.01}, "HSE06_with_spin_orbit_shift": {"valence": -7.421, "conduction": -4.048}}, "edges_in_this_cell's_zone": ["0.06 Å⁻¹ from Γ", "K"], "gap_eV": 3.373, "least_direct_gap_eV": 3.602, "vacuum_rise_from_far_to_facing_side_eV": -0.0, "before_relaxing": {"symbols": ["Cl", "Hf", "N", "N", "Hf", "Cl"], "cell": [[3.62, 0.0, 0.0], [-1.81, 3.135012, 0.0], [0.0, 0.0, 20.081532]], "positions": [[1.81, 1.045004, 7.0], [0.0, 0.0, 8.740766], [-0.0, 2.090008, 9.190766], [0.0, 0.0, 10.890766], [-0.0, 2.090008, 11.340766], [1.81, 1.045004, 13.081532]]}, "relaxed": {"symbols": ["Cl", "Hf", "N", "N", "Hf", "Cl"], "cell": [[3.563949, 0.0, 0.0], [-1.781974, 3.08647, 0.0], [0.0, 0.0, 20.210818]], "positions": [[1.781974, 1.028823, 7.0], [0.0, -0.0, 8.801975], [0.0, 2.057647, 9.250031], [0.0, -0.0, 10.960787], [0.0, 2.057647, 11.408844], [1.781974, 1.028823, 13.210818]]}}, "second": {"name": "BiOI", "formula": "BiOI", "structure_type": "square, like PbFCl", "edges_against_the_facing_vacuum_eV": {"r2SCAN": {"valence": -6.579, "conduction": -4.633}, "HSE06": {"valence": -6.897, "conduction": -4.55}, "HSE06_with_spin_orbit_shift": {"valence": -6.764, "conduction": -4.75}}, "edges_in_this_cell's_zone": ["0.72 Å⁻¹ from Γ", "Γ"], "gap_eV": 2.015, "least_direct_gap_eV": 2.223, "vacuum_rise_from_far_to_facing_side_eV": 0.0, "before_relaxing": {"symbols": ["I", "Bi", "O", "O", "Bi", "I"], "cell": [[3.876, 0.0, 0.0], [0.0, 3.876, 0.0], [0.0, 0.0, 19.9368]], "positions": [[0.0, 1.938, 7.0], [1.938, 0.0, 8.76], [0.0, 0.0, 9.9684], [1.938, 1.938, 9.9684], [0.0, 1.938, 11.1768], [1.938, 0.0, 12.9368]]}, "relaxed": {"symbols": ["I", "Bi", "O", "O", "Bi", "I"], "cell": [[3.985618, 0.0, 0.0], [0.0, 3.985618, 0.0], [0.0, 0.0, 20.15676]], "positions": [[0.0, 1.992809, 7.0], [1.992809, 0.0, 8.855105], [0.0, 0.0, 10.07838], [1.992809, 1.992809, 10.07838], [0.0, 1.992809, 11.301655], [1.992809, 0.0, 13.15676]]}}, "alignment": "type I, with both carriers lowest in BiOI", "barriers_from_first_into_second_eV": {"electron": -0.66, "hole": -0.698}, "stack": {"principal_strains": [[0.0063, -0.0097], [0.01, -0.0062]], "spacing_A": 3.56, "rigid_binding_meV_per_A2": 11.86, "rise_of_second_sheet_by_the_dipole_eV": 0.042, "before_relaxing": {"symbols": ["Cl", "Hf", "N", "N", "Hf", "Cl", "Cl", "Hf", "N", "N", "Hf", "Cl", "Cl", "Hf", "N", "N", "Hf", "Cl", "Cl", "Hf", "N", "N", "Hf", "Cl", "Cl", "Hf", "N", "N", "Hf", "Cl", "Cl", "Hf", "N", "N", "Hf", "Cl", "Cl", "Hf", "N", "N", "Hf", "Cl", "Cl", "Hf", "N", "N", "Hf", "Cl", "Cl", "Hf", "N", "N", "Hf", "Cl", "Cl", "Hf", "N", "N", "Hf", "Cl", "Cl", "Hf", "N", "N", "Hf", "Cl", "Cl", "Hf", "N", "N", "Hf", "Cl", "Cl", "Hf", "N", "N", "Hf", "Cl", "Cl", "Hf", "N", "N", "Hf", "Cl", "Cl", "Hf", "N", "N", "Hf", "Cl", "Cl", "Hf", "N", "N", "Hf", "Cl", "I", "Bi", "O", "O", "Bi", "I", "I", "Bi", "O", "O", "Bi", "I", "I", "Bi", "O", "O", "Bi", "I", "I", "Bi", "O", "O", "Bi", "I", "I", "Bi", "O", "O", "Bi", "I", "I", "Bi", "O", "O", "Bi", "I", "I", "Bi", "O", "O", "Bi", "I", "I", "Bi", "O", "O", "Bi", "I", "I", "Bi", "O", "O", "Bi", "I", "I", "Bi", "O", "O", "Bi", "I", "I", "Bi", "O", "O", "Bi", "I"], "cell": [[12.727412, 0.0, 0.0], [3.868124, 13.780601, 0.0], [0.0, 0.0, 29.841578]], "positions": [[11.708378, 11.483834, 7.0], [13.171925, 12.919313, 8.801975], [13.668442, 10.909642, 9.250031], [13.171925, 12.919313, 10.960787], [13.668442, 10.909642, 11.408844], [11.708378, 11.483834, 13.210818], [8.284768, 10.622547, 7.0], [9.748314, 12.058026, 8.801975], [10.244831, 10.048354, 9.250031], [9.748314, 12.058026, 10.960787], [10.244831, 10.048354, 11.408844], [8.284768, 10.622547, 13.210818], [10.741347, 8.038684, 7.0], [12.204894, 9.474163, 8.801975], [12.701411, 7.464492, 9.250031], [12.204894, 9.474163, 10.960787], [12.701411, 7.464492, 11.408844], [10.741347, 8.038684, 13.210818], [4.861157, 9.761259, 7.0], [6.324704, 11.196738, 8.801975], [6.82122, 9.187067, 9.250031], [6.324704, 11.196738, 10.960787], [6.82122, 9.187067, 11.408844], [4.861157, 9.761259, 13.210818], [7.317737, 7.177397, 7.0], [8.781283, 8.612875, 8.801975], [9.2778, 6.603204, 9.250031], [8.781283, 8.612875, 10.960787], [9.2778, 6.603204, 11.408844], [7.317737, 7.177397, 13.210818], [9.774316, 4.593534, 7.0], [11.237863, 6.029013, 8.801975], [11.73438, 4.019342, 9.250031], [11.237863, 6.029013, 10.960787], [11.73438, 4.019342, 11.408844], [9.774316, 4.593534, 13.210818], [14.164958, 8.899972, 7.0], [2.901093, 10.33545, 8.801975], [3.39761, 8.325779, 9.250031], [2.901093, 10.33545, 10.960787], [3.39761, 8.325779, 11.408844], [14.164958, 8.899972, 13.210818], [3.894126, 6.316109, 7.0], [5.357673, 7.751588, 8.801975], [5.854189, 5.741917, 9.250031], [5.357673, 7.751588, 10.960787], [5.854189, 5.741917, 11.408844], [3.894126, 6.316109, 13.210818], [6.350706, 3.732246, 7.0], [7.814252, 5.167725, 8.801975], [8.310769, 3.158054, 9.250031], [7.814252, 5.167725, 10.960787], [8.310769, 3.158054, 11.408844], [6.350706, 3.732246, 13.210818], [8.807285, 1.148384, 7.0], [10.270832, 2.583863, 8.801975], [10.767349, 0.574191, 9.250031], [10.270832, 2.583863, 10.960787], [10.767349, 0.574191, 11.408844], [8.807285, 1.148384, 13.210818], [13.197927, 5.454822, 7.0], [1.934062, 6.8903, 8.801975], [2.430579, 4.880629, 9.250031], [1.934062, 6.8903, 10.960787], [2.430579, 4.880629, 11.408844], [13.197927, 5.454822, 13.210818], [2.927095, 2.870959, 7.0], [4.390642, 4.306438, 8.801975], [4.887158, 2.296767, 9.250031], [4.390642, 4.306438, 10.960787], [4.887158, 2.296767, 11.408844], [2.927095, 2.870959, 13.210818], [5.383675, 0.287096, 7.0], [6.847221, 1.722575, 8.801975], [11.211862, 13.493505, 9.250031], [6.847221, 1.722575, 10.960787], [11.211862, 13.493505, 11.408844], [5.383675, 0.287096, 13.210818], [12.230896, 2.009671, 7.0], [0.967031, 3.44515, 8.801975], [1.463548, 1.435479, 9.250031], [0.967031, 3.44515, 10.960787], [1.463548, 1.435479, 11.408844], [12.230896, 2.009671, 13.210818], [5.828188, 13.206409, 7.0], [3.423611, 0.861288, 8.801975], [7.788251, 12.632217, 9.250031], [3.423611, 0.861288, 10.960787], [7.788251, 12.632217, 11.408844], [5.828188, 13.206409, 13.210818], [15.131989, 12.345122, 7.0], [0.0, 0.0, 8.801975], [4.364641, 11.770929, 9.250031], [0.0, 0.0, 10.960787], [4.364641, 11.770929, 11.408844], [15.131989, 12.345122, 13.210818], [13.712342, 10.818646, 22.841578], [11.171396, 12.071428, 20.986473], [13.082776, 12.697819, 19.763198], [11.800962, 10.192255, 19.763198], [13.712342, 10.818646, 18.539923], [11.171396, 12.071428, 16.684818], [2.244062, 7.0603, 22.841578], [12.430528, 8.313082, 20.986473], [14.341908, 8.939473, 19.763198], [13.060094, 6.433909, 19.763198], [2.244062, 7.0603, 18.539923], [12.430528, 8.313082, 16.684818], [9.889582, 9.565864, 22.841578], [7.348636, 10.818646, 20.986473], [9.260016, 11.445037, 19.763198], [7.978202, 8.939473, 19.763198], [9.889582, 9.565864, 18.539923], [7.348636, 10.818646, 16.684818], [11.148714, 5.807518, 22.841578], [8.607768, 7.0603, 20.986473], [10.519148, 7.686691, 19.763198], [9.237334, 5.181127, 19.763198], [11.148714, 5.807518, 18.539923], [8.607768, 7.0603, 16.684818], [12.407846, 2.049173, 22.841578], [9.8669, 3.301955, 20.986473], [11.77828, 3.928346, 19.763198], [10.496466, 1.422782, 19.763198], [12.407846, 2.049173, 18.539923], [9.8669, 3.301955, 16.684818], [6.066822, 8.313082, 22.841578], [3.525876, 9.565864, 20.986473], [5.437256, 10.192255, 19.763198], [4.155442, 7.686691, 19.763198], [6.066822, 8.313082, 18.539923], [3.525876, 9.565864, 16.684818], [7.325954, 4.554737, 22.841578], [4.785008, 5.807518, 20.986473], [6.696388, 6.433909, 19.763198], [5.414574, 3.928346, 19.763198], [7.325954, 4.554737, 18.539923], [4.785008, 5.807518, 16.684818], [8.585086, 0.796391, 22.841578], [6.04414, 2.049173, 20.986473], [7.95552, 2.675564, 19.763198], [6.673706, 0.17, 19.763198], [8.585086, 0.796391, 18.539923], [6.04414, 2.049173, 16.684818], [3.503194, 3.301955, 22.841578], [13.68966, 4.554737, 20.986473], [2.873628, 5.181127, 19.763198], [1.591814, 2.675564, 19.763198], [3.503194, 3.301955, 18.539923], [13.68966, 4.554737, 16.684818], [8.63045, 13.32421, 22.841578], [2.22138, 0.796391, 20.986473], [4.13276, 1.422782, 19.763198], [6.71907, 12.697819, 19.763198], [8.63045, 13.32421, 18.539923], [2.22138, 0.796391, 16.684818], [4.80769, 12.071428, 22.841578], [14.994156, 13.32421, 20.986473], [0.31, 0.17, 19.763198], [15.623722, 11.445037, 19.763198], [4.80769, 12.071428, 18.539923], [14.994156, 13.32421, 16.684818]]}, "relaxed": {"symbols": ["Cl", "Hf", "N", "N", "Hf", "Cl", "Cl", "Hf", "N", "N", "Hf", "Cl", "Cl", "Hf", "N", "N", "Hf", "Cl", "Cl", "Hf", "N", "N", "Hf", "Cl", "Cl", "Hf", "N", "N", "Hf", "Cl", "Cl", "Hf", "N", "N", "Hf", "Cl", "Cl", "Hf", "N", "N", "Hf", "Cl", "Cl", "Hf", "N", "N", "Hf", "Cl", "Cl", "Hf", "N", "N", "Hf", "Cl", "Cl", "Hf", "N", "N", "Hf", "Cl", "Cl", "Hf", "N", "N", "Hf", "Cl", "Cl", "Hf", "N", "N", "Hf", "Cl", "Cl", "Hf", "N", "N", "Hf", "Cl", "Cl", "Hf", "N", "N", "Hf", "Cl", "Cl", "Hf", "N", "N", "Hf", "Cl", "Cl", "Hf", "N", "N", "Hf", "Cl", "I", "Bi", "O", "O", "Bi", "I", "I", "Bi", "O", "O", "Bi", "I", "I", "Bi", "O", "O", "Bi", "I", "I", "Bi", "O", "O", "Bi", "I", "I", "Bi", "O", "O", "Bi", "I", "I", "Bi", "O", "O", "Bi", "I", "I", "Bi", "O", "O", "Bi", "I", "I", "Bi", "O", "O", "Bi", "I", "I", "Bi", "O", "O", "Bi", "I", "I", "Bi", "O", "O", "Bi", "I", "I", "Bi", "O", "O", "Bi", "I"], "cell": [[12.727412, 0.0, 0.0], [3.868124, 13.780601, 0.0], [0.0, 0.0, 29.930325]], "positions": [[11.707486, 11.486317, 7.000492], [13.173037, 12.917431, 8.802963], [13.664026, 10.917382, 9.252793], [13.176252, 12.912681, 10.964589], [13.667486, 10.911105, 11.413458], [11.713244, 11.477383, 13.206638], [8.283372, 10.62511, 7.000094], [9.749452, 12.056284, 8.803073], [10.240577, 10.056668, 9.253128], [9.752785, 12.051056, 10.964194], [10.243763, 10.050013, 11.413462], [8.291091, 10.618634, 13.209796], [10.740434, 8.041087, 7.000419], [12.206028, 9.471996, 8.803223], [12.696965, 7.47178, 9.252447], [12.209504, 9.465268, 10.964063], [12.700381, 7.46617, 11.414262], [10.740278, 8.036366, 13.219348], [4.860236, 9.763713, 7.000496], [6.32587, 11.194739, 8.803049], [6.816819, 9.194531, 9.252549], [6.329383, 11.188989, 10.96379], [6.820059, 9.188718, 11.413527], [4.866972, 9.759798, 13.21587], [7.316205, 7.179732, 7.000056], [8.782311, 8.610977, 8.803245], [9.273498, 6.611187, 9.253052], [8.785612, 8.604209, 10.964197], [9.276875, 6.605215, 11.414471], [7.313436, 7.174849, 13.215233], [9.773405, 4.595783, 7.000461], [11.238914, 6.027443, 8.80292], [11.73004, 4.026563, 9.253012], [11.24187, 6.021346, 10.96364], [11.733158, 4.022046, 11.414496], [9.775229, 4.596814, 13.214772], [14.163408, 8.902386, 7.0], [2.902259, 10.333493, 8.803253], [3.393339, 8.333848, 9.252955], [2.905881, 10.326754, 10.964231], [3.396432, 8.327496, 11.414107], [14.167102, 8.897391, 13.219964], [3.893214, 6.318407, 7.00047], [5.358613, 7.749741, 8.803029], [5.849747, 5.74917, 9.252754], [5.361742, 7.743711, 10.963606], [5.85321, 5.744223, 11.414097], [3.890574, 6.316838, 13.210898], [6.349166, 3.734516, 7.000081], [7.815395, 5.166204, 8.803046], [8.306606, 3.16597, 9.253741], [7.818431, 5.159463, 10.9644], [8.309553, 3.160586, 11.415304], [6.35231, 3.732682, 13.220408], [8.806409, 1.150827, 7.000505], [10.271955, 2.581829, 8.803039], [10.763072, 0.58178, 9.252998], [10.275091, 2.575686, 10.965752], [10.766297, 0.575643, 11.415155], [8.808454, 1.145315, 13.226463], [13.196402, 5.45703, 7.000055], [1.934976, 6.888821, 8.803026], [2.426323, 4.888539, 9.253479], [1.938012, 6.882762, 10.963653], [2.429429, 4.883349, 11.414254], [13.19594, 5.456879, 13.210377], [2.926158, 2.873287, 7.000539], [4.391813, 4.304585, 8.803025], [4.882881, 2.304075, 9.253174], [4.39493, 4.297949, 10.964762], [4.88603, 2.29883, 11.415553], [2.929667, 2.870581, 13.225003], [5.382315, 0.28966, 7.000079], [6.848324, 1.720725, 8.803094], [11.207718, 13.501911, 9.253517], [6.851456, 1.71475, 10.966083], [11.210803, 13.494918, 11.414812], [5.382889, 0.281641, 13.22296], [12.229338, 2.012034, 7.000103], [0.968156, 3.443327, 8.803155], [1.459419, 1.443601, 9.25369], [0.971345, 3.436495, 10.965717], [1.462423, 1.437252, 11.415714], [12.231908, 2.006849, 13.227146], [5.827286, 13.208911, 7.000478], [3.424697, 0.859319, 8.802967], [7.783893, 12.640035, 9.252844], [3.427824, 0.854064, 10.965495], [7.787264, 12.633541, 11.414231], [5.828078, 13.199445, 13.216387], [15.13059, 12.347717, 7.000069], [0.001064, -0.001756, 8.803035], [4.360391, 11.779446, 9.253255], [0.004249, -0.006776, 10.96548], [4.363687, 11.772395, 11.414021], [15.133498, 12.337409, 13.210043], [13.712339, 10.818698, 22.930178], [11.171945, 12.07208, 21.073755], [13.082876, 12.697607, 19.860604], [11.800663, 10.19152, 19.844672], [13.713164, 10.818325, 18.63158], [11.167073, 12.075236, 16.782452], [2.244121, 7.060395, 22.930015], [12.430538, 8.312902, 21.074681], [14.342021, 8.939519, 19.859606], [13.060711, 6.434056, 19.844633], [2.243806, 7.060657, 18.631548], [12.431255, 8.312622, 16.771861], [9.88978, 9.565794, 22.930176], [7.348781, 10.818909, 21.074154], [9.260169, 11.444983, 19.860852], [7.978106, 8.939479, 19.844489], [9.889709, 9.5657, 18.631731], [7.342289, 10.820108, 16.779725], [11.148897, 5.807901, 22.930165], [8.607996, 7.059726, 21.07407], [10.519476, 7.686788, 19.860237], [9.238166, 5.181424, 19.844938], [11.147912, 5.807503, 18.631278], [8.612715, 7.059478, 16.774753], [12.40754, 2.049399, 22.930288], [9.866778, 3.301986, 21.074013], [11.778099, 3.929, 19.860851], [10.496019, 1.422978, 19.846107], [12.407422, 2.049081, 18.630134], [9.867426, 3.297489, 16.7754], [6.066859, 8.313048, 22.92994], [3.525891, 9.566054, 21.074479], [5.436754, 10.1915, 19.859777], [4.155769, 7.686928, 19.84498], [6.066768, 8.312983, 18.631805], [3.521654, 9.565489, 16.774542], [7.325902, 4.554923, 22.930178], [4.785068, 5.806918, 21.074154], [6.697165, 6.434164, 19.859907], [5.415301, 3.928795, 19.846156], [7.324532, 4.553947, 18.630465], [4.790706, 5.804888, 16.778989], [8.585124, 0.796083, 22.930214], [6.044088, 2.048942, 21.073784], [7.955286, 2.675322, 19.860781], [6.672926, 0.170472, 19.84532], [8.58574, 0.797266, 18.630434], [6.044182, 2.048556, 16.772392], [3.50313, 3.302027, 22.930325], [13.689833, 4.554268, 21.07397], [2.873867, 5.181574, 19.860188], [1.592074, 2.675659, 19.846611], [3.501891, 3.30123, 18.630346], [13.69258, 4.550017, 16.779026], [8.63067, 13.324059, 22.930085], [2.221178, 0.796684, 21.074188], [4.132523, 1.422986, 19.860617], [6.718072, 12.697955, 19.845737], [8.631754, 13.32469, 18.630725], [2.221944, 0.79977, 16.774406], [4.807973, 12.070997, 22.930125], [14.994237, 13.324265, 21.07402], [0.310219, 0.170383, 19.860215], [15.623655, 11.444793, 19.845624], [4.809396, 12.071832, 18.631051], [14.993432, 13.32971, 16.7795]]}}, "run_times": ["r²SCAN+rVV10 relaxation of a free sheet in VASP, on 9×9 k-points (6 atoms): 499 s on 16 vCPUs (AMD EPYC).", "r²SCAN and HSE06 bands of a free sheet in VASP, on 18×18 k-points (6 atoms): 1,221 s on 16 vCPUs (AMD EPYC).", "r²SCAN bands of a free sheet with spin–orbit coupling in VASP, on 36×36 k-points (6 atoms): 380 s on 16 vCPUs (AMD EPYC).", "r²SCAN+rVV10 relaxation of a free sheet in VASP, on 8×8 k-points (6 atoms): 801 s on 16 vCPUs (AMD EPYC).", "r²SCAN and HSE06 bands of a free sheet in VASP, on 12×12 k-points (6 atoms): 904 s on 16 vCPUs (AMD EPYC).", "r²SCAN bands of a free sheet with spin–orbit coupling in VASP, on 24×24 k-points (6 atoms): 662 s on 16 vCPUs (AMD EPYC).", "r²SCAN+rVV10 search for the stack's spacing in VASP, on 2×2 k-points (162 atoms): 8,657 s on 60 vCPUs (AMD EPYC).", "r²SCAN+rVV10 relaxation of the stack in VASP, on 2×2 k-points (162 atoms): 7,978 s on 60 vCPUs (AMD EPYC).", "r²SCAN+rVV10 energy and dipole of the stack in VASP, on 2×2 k-points (162 atoms): 6,223 s on 60 vCPUs (AMD EPYC).", "r²SCAN+rVV10 energy and dipole of the stack's lower sheet in VASP, on 2×2 k-points (96 atoms): 1,975 s on 60 vCPUs (AMD EPYC).", "r²SCAN+rVV10 energy and dipole of the stack's upper sheet in VASP, on 2×2 k-points (66 atoms): 1,680 s on 60 vCPUs (AMD EPYC)."]}